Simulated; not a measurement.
{"formula": "LiBeN", "space_group": "P2_1/c", "property": "elastic stiffness", "method": {"name": "r²SCAN, from the stresses under strains of about 1% with the atoms relaxed, at 0 K", "program": "dft", "known_error": "In our tests of r²SCAN on semiconductors and insulators without moments, the bulk modulus was typically 6% from the measured one (167 crystals), and the shear modulus 4%, mostly too high (57)."}, "notes": ["The constants are the independent ones, in Voigt's notation, with x along a and y in the plane of a and b.", "The first three moduli are a polycrystal's, as Hill's means of Reuss's and Voigt's bounds, and they give the sound speeds and the Debye temperature. The hydrostatic bulk modulus is a single crystal's, in the limit of zero pressure. The minimum conductivity is Cahill's estimate of what vibrations alone would carry in the same solid fully disordered, at high temperature, and isn't the crystal's.", "An elastically stable crystal can still have unstable vibrations.", "The remaining notes are on the crystal's structure and ground state.", "The gap in r²SCAN is typically 20 to 30% too narrow, by our tests."], "caution": "The crystal's structure or ground state is in some doubt; see the notes after the results.", "structure": {"cell": {"a": 4.518, "b": 4.722, "c": 5.777, "beta": 125.09}, "sites": [["Li", "4e", 0.1763, 0.042, 0.4119], ["Be", "4e", 0.4189, 0.6073, 0.6071], ["N", "4e", 0.3482, 0.6958, 0.3001]], "relaxed_in": "r²SCAN", "starting_structure": "a measured one from the Crystallography Open Database"}, "values": {"bulk_modulus_GPa": 99.1, "shear_modulus_GPa": 70.6, "young_modulus_GPa": 171, "poisson_ratio": 0.21, "elastically_stable": true, "elastic_constants_GPa": {"C11": 150, "C12": 68.2, "C13": 92.7, "C22": 162, "C23": 44.8, "C33": 250, "C44": 91.6, "C55": 102, "C66": 88.1, "C15": -45.3, "C25": -9.3, "C35": -71.2, "C46": -40.2}, "density_g_per_cm3": 1.97, "hydrostatic_bulk_modulus_GPa": 89.9, "bulk_modulus_bounds_GPa": [89.9, 108], "shear_modulus_bounds_GPa": [61.1, 80.2], "universal_anisotropy_index": 1.8, "bulk_over_shear_modulus": 1.4, "young_moduli_along_x_y_z_GPa": [93.4, 129, 172], "linear_compressibilities_along_x_y_z_per_TPa": [4.5, 3.73, 2.9], "longitudinal_sound_speed_km_per_s": 9.9, "transverse_sound_speed_km_per_s": 5.98, "mean_sound_speed_km_per_s": 6.61, "debye_temperature_K": 969, "minimum_lattice_thermal_conductivity_W_per_m_K": 2.9}, "ground_state": {"method": "r²SCAN", "program": "dft", "energy_above_hull_meV_per_atom": 0, "magnetic_order": "none"}, "notes_on_the_results": {"notes": ["The remaining notes are on the crystal's structure and ground state.", "Only estimates put some other structures of this formula higher, so one may still be lower. They rest partly on a stored DFT result in the DFT code's r²SCAN+rVV10, shifted by a fit to the scale of the DFT code's r²SCAN, and partly on structures that a learned potential relaxed, and DFT didn't."]}, "run_times": {"this_property": ["r²SCAN relaxation in a fixed cell for the elastic constants, 8 runs (12 atoms, 180 k-points): from 8 s to 29 s (both of those: 4 steps) on 4 vCPUs, summing to 1.8 min.", "r²SCAN relaxation in a fixed cell for the elastic constants (12 atoms, 180 k-points, 1 step): 4 s on 16 vCPUs (Intel Xeon).", "Together these used 8.4 vCPU-minutes."]}}